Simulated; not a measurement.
{"formula": "Y5Pb3", "space_group": "P6_3/mcm", "property": "relaxed structure and ground state", "method": {"name": "vdW-DF-cx", "program": "VASP 6.6.1", "in_general": "The crystal is relaxed with density functional theory in VASP, a plane-wave PAW code, using vdW-DF-cx, a nonlocal van der Waals functional, with spin. DFT starts from a learned potential's guess (PET-MAD or PET-OMat) where that lies near the starting structure, and from the starting structure too where the guess goes far. A few collinear magnetic orders are tried wherever a moment survives, and the relaxation keeps the starting symmetry unless such an order lowers it. All this is at 0 K, for perfectly ordered crystals, without zero-point energy, spin–orbit coupling or a Hubbard U. VASP gives the energies, forces and stresses, and our own optimiser moves the atoms and the cell, with the stress corrected for the finite cutoff."}, "values": {"volume_Å3_per_atom": 28.48, "density_g_per_cm3": 7.77, "formation_energy_eV_per_atom": -0.652, "band_gap_eV": 0.0, "magnetic_order": "none"}, "structure": {"cell": {"a": 8.961, "c": 6.553}, "sites": [["Y", "4d", "1/3", "2/3", 0], ["Y", "6g", 0.2388, 0, 0.25], ["Pb", "6g", 0.6055, 0, 0.25]], "relaxed_in": "vdW-DF-cx", "starting_structure": "a calculated one from the Materials Project", "before_relaxation": {"space_group": "P6_3/mcm", "cell": {"a": 9.034, "c": 6.658}, "sites": [["Y", "4d", "1/3", "2/3", 0], ["Y", "6g", 0.2389, 0, 0.25], ["Pb", "6g", 0.6065, 0, 0.25]]}}, "notes_on_the_results": {"notes": ["Relaxed Y₅Pb₃: space group P6_3/mcm, 16 atoms in the primitive cell, 28.48 Å³ per atom, 7.77 g/cm³", "Neighbours: Y1 has 6 Pb at 3.20 Å and 8 Y (2 at 3.28 and 6 at 3.85 Å). Y2 has 5 Pb (2 at 3.08, 1 at 3.29 and 2 at 3.56 Å) and 10 Y (2 at 3.71, 4 at 3.85 and 4 at 3.91 Å). Pb has 9 Y at 3.08 to 3.56 Å. The shortest Pb–Pb distance is 3.78 Å.", "Formation energy: −0.652 eV per atom, from hcp Y (space group P6_3/mmc) and fcc Pb (space group Fm-3m).", "Magnetism: no moments. No lower state came from starting with parallel spins.", "Band gap (vdW-DF-cx): none, so it is a metal. The density of states at the Fermi level, averaged over about 0.1 eV, is 0.57 per eV per atom."]}, "run_times": {"this_calculation": ["VASP, vdW-DF-cx single point, 4 runs (16 atoms): from 99 s (80 k-points, light settings) to 96 min (80 k-points, spin-polarised, light settings) on 32 vCPUs, summing to 2.1 h.", "The learned potential PET-OMat, finite-difference Hessian to precondition DFT's relaxation (16 atoms): 12 s on 4 vCPUs (Intel Xeon).", "VASP, vdW-DF-cx relaxation (16 atoms, 80 k-points, 6 steps): 15 min on 32 vCPUs (AMD EPYC).", "VASP, vdW-DF-cx single point with band energies (16 atoms, 150 k-points, bands at 35 k-points): 68 min on 32 vCPUs (AMD EPYC).", "Together these used 112 vCPU-hours."]}}